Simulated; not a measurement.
{"formula": "HoRuSi", "space_group": "Pnma", "property": "optical response and colour of a metal", "method": {"name": "r²SCAN", "program": "our DFT code", "known_error": "In our tests on 21 metals, its reflectance near 633 nm missed the measured one by 4 percentage points in the median, but by 19 to 28 in copper, TiN and AuAl₂, and in an earlier test by 38 in VN."}, "notes": ["The spectrum is that of independent particles, without local fields or spin–orbit coupling. The free electrons' damping isn't calculated, but taken as 0.1 eV. The transitions between bands are smeared by 0.1 eV, and their lifetimes, which would smooth peaks and dips, are left out.", "A reflectance is a flat surface's at normal incidence, and the colour is that of its mirror reflection in daylight. They and ε are means over polarisations. The film is free-standing and has that mean ε, and the sunlight is AM1.5G. The sphere is far smaller than the wavelength, and a value for a range is a mean over photon energy.", "The 4f electrons of Ho are held in the core, so every transition from or to them is missing.", "The lowest plasmon is taken as the first energy at which ε₁ rises through zero with an ε₂ under 2, or under 5 if that zero is sharp. The strongest peak of energy loss can lie far higher. Over 8 eV ε₁ often grazes zero, so the plasmon can be many eV wide, and another zero could have counted. Its energy hasn't been tested against measurement.", "The remaining notes are on the crystal's structure and ground state.", "Ho is calculated as trivalent, with its 4f electrons held in the core, so their moment and levels are left out. Its PAW file is pslibrary's, regenerated with an added f projector that was set by agreement with VASP."], "values": {"unscreened_plasma_energy_of_free_electrons_eV": 2.96, "least_unscreened_plasma_energy_over_polarisations_eV": 2.06, "polarisation_of_plasmon_and_onset": "along b", "lowest_plasmon_eV": 17.74, "interband_onset_eV": null, "reflectance_percent": {"450 nm": 45, "550 nm": 46, "633 nm": 50, "650 nm": 50}, "permittivity_at_633_nm": {"ε1": 4.3, "ε2": 19}, "interband_ε2": {"0.5 eV": 42, "0.75 eV": 31, "1 eV": 24, "1.25 eV": 22, "1.5 eV": 19, "2 eV": 18, "3 eV": 15, "5 eV": 8.5}, "colour_CIELAB": {"L*": 74, "a*": 3, "b*": 2, "C*": 3}, "sunlight_absorbed_by_an_opaque_piece_percent": 49, "daylight_through_a_10_nm_film_percent": 27, "width_of_hyperbolic_range_eV": 0.0, "absorption_of_a_small_sphere_in_water_um2_per_um3": {"400 to 700 nm": 13, "700 to 1350 nm": 5.7}, "mean_interband_ε2_from_800_to_2500_nm": 27}, "structure": {"cell": {"a": 6.948, "b": 4.313, "c": 7.024}, "sites": [["Ho", "4c", 0.0151, 0.25, 0.1873], ["Ru", "4c", 0.3472, 0.25, 0.9334], ["Si", "4c", 0.1952, 0.25, 0.6063]], "relaxed_in": "r²SCAN", "starting_structure": "a calculated one from the Materials Project"}, "ground_state": {"method": "r²SCAN", "program": "our DFT code", "energy_above_hull_meV_per_atom": 0, "magnetic_order_without_4f_moments": "none"}, "notes_on_the_results": {"notes": ["The free electrons' plasma energy is 2.96 eV (2.1 along a, 3.6 along b and 3.0 along c). The plasmon is given for light polarised along b, where the crystal conducts best. That polarisation's ε₁ first rises through zero at 1.07 eV, but with an ε₂ of 17 that is too damped to count as a plasmon. The lowest zero that is sharp, or has little loss, is the plasmon at 17.74 eV.", "For light polarised along b, the ε₂ of the transitions between bands is already over 1 at 0.3 eV, the lowest energy that is looked at, so no onset is given. A clear window, in which it stays under 1 just above the plasmon, is looked for only where the plasmon lies under 5 eV.", "At 633 nm, depending on the polarisation, it reflects 49% along a, 47% along b and 53% along c, a contrast of 5 points by the unrounded values.", "The absorption of a small sphere of it in water has no strong, clear peak between 0.5 and 5 eV, but rises to 48 μm² per μm³ by 5 eV. The sphere's plasmon needs ε₁ near −3.5 and a small ε₂.", "From 5.21 eV to 6.34 eV, ε₁ is negative for one polarisation and positive for another, and that is the widest of several such stretches. But to count as hyperbolic it has to be larger in size than ε₂ in both, and no such range is 0.05 eV wide. Within that stretch it comes nearest at 5.76 eV, where ε is −1.2 + 7.6i along a, 1.7 + 8.2i along b and −0.61 + 7.9i along c."]}, "run_times": {"this_property": ["Our DFT code, r²SCAN single point with independent-particle optics (12 atoms, 300 k-points, 103 empty bands): 36 min on 4 vCPUs (AMD EPYC)."]}}